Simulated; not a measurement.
{"film": "Mo", "face": "Mo(321)", "precursor": "MoH2Cp2", "co_reactants": ["N2H4"], "abbreviations": {"CpH": "cyclopentadiene, C5H6", "Cp": "cyclopentadienyl, C5H5"}, "about": "A calculated cycle of thermal atomic layer deposition (ALD), in growth on one face of the film itself, so it says nothing of nucleation on another material. Its values are calculated, and use a measurement only where they say so. The precursor and the process may never have been tried, and volatility wasn't calculated. * marks an adsorbed species, (g) a gas and (s) a solid. Formulas show which atoms are joined, and no multiple bonds.", "caveat": "In rev-vdW-DF2's tests of this slab with Cl, CO and an adatom, a finer k-mesh than the energies' moved an energy of adsorption by up to 0.02 eV (0.9%), a wider cell (where the site was the same) by 0.010 eV (0.5%), and more held layers by 0.007 eV (0.4%), where the percentages are of those energies' mean size.", "series": ["Thermal ALD on Mo(321) with N2H4, in which the metal's precursor changes", "Thermal ALD on Mo(321) from MoH2Cp2, in which the co-reactant changes", "Thermal ALD from MoH2Cp2 and N2H4, in which the film or its face changes"], "conditions": "MoH2Cp2 at 10 Pa for 2 s, then N2H4 at 100 Pa for 10 s, each followed by 5 s in vacuum.", "method": {"slab": "The slab was cut from the crystal at rev-vdW-DF2's lattice (a = 3.149 Å), and is 8.2 Å thick, with its lowest 45% of atoms held. It has narrow (110) terraces, between close-packed steps.", "dft": "Plane-wave PAW DFT in our DFT code. Each adsorbed fragment and each step was calculated alone on a slab about 11 to 14 Å wide. Learned potentials proposed poses and paths, and rev-vdW-DF2 gave the structures and the adsorbates' harmonic vibrations. r²SCAN+rVV10, optB88-vdW and RPBE are single points on those. optB88-vdW is close kin to rev-vdW-DF2, so their agreement shows little. RPBE has no dispersion, and can leave a molecule unbound on those structures, which acts as a false barrier to its landing, so its kinetics means little for bulky precursors.", "network": "The steps were listed by rule: the loss of each ligand, the scissions of small fragments, chosen transfers of H and of ligands, and the ways to volatile products. A step outside that list may be faster. A metal complex or silane that any of our cycles doses is taken only in the pose in which it lands, even where a step makes it on the face. Some have a form that is lower by 0.2 to about 2 eV, so such a step can be far too slow. A larger ligand breaks down only by the one or two routes that a rough search with the learned potential PET-MAD found easiest, and takes H in one order. That choice matters: for one Ru precursor, adding other cycles' carbon fragments cut the growth 7 to 600 times, and the precursor's own deposition thousands of times.", "rates": "Harmonic transition-state theory, on the adsorbates' own modes less a saddle's lowest, with those under 50 cm⁻¹ raised to that, and ideal gases with their full entropy. There's no tunnelling, and equivalent paths count once. Diffusion and a molecule's landing in its adsorbed state are assumed to have no barrier. An atom joins or leaves a solid, with no barrier, as a bare adatom. On a flat face a lone one usually lies well above the solid, so the last ligand may leave more easily at a real step or island. A metal atom can also do so with one of the face's O, as at a kink, and in a further run with one halogen. Either can give etching, which may or may not be real. Where DFT's layers of a compound film's own elements, or of Al or Zn, gather into islands, atoms also pass straight between those and the solids, which can speed etching as well as growth, though a step's values are a lone adatom's. Other atoms first have to leave theirs.", "simulation": "Our own mean-field rate equations, with 15 sites a nm² and nothing fitted to measurements, ran from the clean face for up to 100 cycles. Residues can go on building up for thousands, so even a growth that isn't marked as still changing may later fall, or stop. By-products never return, one with a metal, Si or B but no C or H leaves no faster than its vapour pressure in that functional allows (where it isn't also a reactant, and the calculated solids and 100 Pa of O2 can make it up; RPBE's is often many powers of ten above the others', and can give false etching), and the face keeps its structure. In a cycle, residues stay on top and block the face, and a solid that their chemical potentials favour is only noted. The precursor was also run by itself, on the steps that all its cycles on this face share, and once more with its metal's carbides, nitrides, oxides and phosphides free to grow and one atomic layer of the film within reach. Any carbon of its own can also become graphite, with no barrier, in a third such run, and in no other. In those three its own O, and its N except on a nitride, are crowded as its other fragments are. No other solid has a surface of its own, so the model can miss the growth of an oxide that ends a real window. The cycles ended sooner only where they repeated exactly, or were very slow to integrate. Any others are marked as still changing if their deposit varied by over 5% plus 0.005 atoms a nm² in the last 30, unless they swing. A swing's mean can depend on the time steps. Bare foreign adatoms that are under 1e-20 a site name no solid, unless the face also holds islands of them, or bare carbon chains.", "crowding": "A fragment's binding weakens as in DFT's layers of it, or of one with the same two or more atoms other than H, and steeply beyond the densest, which a small cell can make too sharp for a large ligand. Any other, and NH3, is raised by the layer's spreading pressure times its van der Waals footprint, and if it's volatile by at most its binding. Any attraction in DFT's layers is left out, unless single atoms gather into islands. A gas with a calculated vapour pressure counts as volatile above 1e-4 Pa, a sharp switch that can itself start or stop the growth. Only this cycle's own layers lend their curves, so another cycle on this face may crowd the same fragment differently. A molecule that may lie on top of the layer takes almost no room, so one that evaporates slowly can pile up past a layer. A metal complex's saddle is raised as its reactants are, and any other by the mean of its two sides. There are no hydrogen bonds between unlike species, so NH3 and H2O are hindered too much. In 5678 of our rev-vdW-DF2 calculations of a fragment or a saddle in a layer of another, made after this rule was chosen, the mean rise was 0.52 eV, and 0.80 eV by this rule, whose mean error was 0.50 eV (77% of the rises' mean size). 40% of those layers were of O, CO, Cl or F, and 75% on pure metals. A full layer can jam, since a step's products need their whole size in it, which can give a false lack of growth. Growth can be very sensitive to those sizes: making one residue 7% smaller cut one cycle's a hundredfold, and giving fragments that differ only in H their own sizes, in place of one, moved some onsets by over 200 K, in several functionals alike. The model also assumes that H crowds only H, that bare metal atoms crowd only each other, that a co-reactant's own O, N, halogen, Si, B, Al or Zn species crowd only each other (but for O beside a halide or oxide precursor), and that all the rest crowd each other. In DFT's layers those groups do crowd each other. The assumption stands in for a real layer's defects and for reactions on top of it, so the groups' amounts can add up to more than a real face holds. One further run has a single group. Where a layer was calculated in two cells, and its lone fragment binds more strongly in the wider one than in the narrower, that gain is left out, as is any smaller repulsion."}, "checks_against_measurements": ["This model missed our pass mark against published processes (70% of each outcome right, and temperatures within 50 K, better than guessing their median and 75% in order). So did an earlier version, whose cases guided its changes. It ran at its own doses, on flat faces, and is fitted to no case, but wasn't built blind to any. Growth counted, self-limited or not, at any temperature that the paper tried, unless one foreign solid stayed favoured. The figures are rev-vdW-DF2's. Its new cases are too few for a pass. Of 6 processes that grew the metal, it grew it in 3, but all of those are just old cases with one more dose. In 6 that grew an oxide or a nitride, it grew no metal, but nothing else either. For 7 precursors, its temperatures of decomposition were a mean 219 K from the published ones (42% of the absolute temperature; +162 K with its sign), or 120 K (23%; +40 K) if their carbon can become graphite, against 85 K for guessing their median. Many of the published ones are only upper bounds, and one is disputed. On the old cases, which are no test of the changes, it grew the metal in 19 of the 24 that did (RPBE in 4, and rev-vdW-DF2 in 2 if every adsorbate crowds every other), and wrongly in 3 of the 11 that didn't. It was off by 78 K (16%; +58 K) in 18 lowest reported temperatures of growth, against 47 K for guessing, and by 267 K (50%; +255 K) in 8 of decomposition, or 126 K (24%; +37 K) with graphite, against 86 K. Temperatures outside 50 to 650 °C count as those ends, and without graphite 9 of the 15 precursors didn't decompose below 650 °C. Most of the processes that grew the metal burn the ligands of Ru, Rh or Ir, and none confirms the model's growth from a chloride, or of a silicide or an aluminide.", "Against the tabulated enthalpies of 26 whole reactions of 12 precursors (halides, carbonyls and RuO₄), for each molecule of precursor, the mean absolute error was 1.57 eV (47% of the mean size) in rev-vdW-DF2, 1.59 (47%) in r²SCAN+rVV10, 1.94 (57%) in optB88-vdW and 1.76 (52%) in RPBE. Every one was too far uphill in every method, so the methods' spread doesn't show this error. VASP repeated three of them in all but RPBE, and was a further 0.05 to 0.36 eV uphill (2% to 13% of the error). In rev-vdW-DF2, 93 differences between them of over 0.3 eV (5.1 on average) were 15% off, and 95% had the right sign. So rev-vdW-DF2 missed our pass mark (0.5 eV and 15%). For 3 that burn two precursors' ligands, the mean absolute error was 5.53 eV (8.9% of the mean size) in rev-vdW-DF2, 4.46 (7.1%) in r²SCAN+rVV10, 5.67 (9.1%) in optB88-vdW and 4.88 (7.8%) in RPBE. So rev-vdW-DF2 missed our pass mark (the same).", "Against 15 barriers of small molecules on Ru, Rh, Ir and NiAl, derived from measurements (three are those of functionals that match molecular beams, one of them RPBE), the mean absolute error was 0.41 eV (46% of the mean size) in rev-vdW-DF2, 0.50 (55%) in r²SCAN+rVV10, 0.35 (39%) in optB88-vdW and 0.16 (18%) in RPBE. On average rev-vdW-DF2 put the 7 from the gas 0.56 eV (77%) too low, the 5 splittings on the surface 0.29 eV (31%) too low and the 3 recombinations 0.28 eV (22%) too high. In rev-vdW-DF2, 29 differences between them of over 0.2 eV (0.87 on average) were 58% off, and 86% had the right sign. So rev-vdW-DF2 missed our pass mark (0.2 eV and 25%, with differences under 50% off and 85% right in sign). RPBE met it. Trends between faces are barely tested. No measured case had a halogen, a precursor or a large ligand, or was on Mo or a silicide.", "Against 9 binding energies of H, O and small molecules on Ru, Rh and Ir, derived from measurements, the mean absolute error was 0.33 eV (29% of the mean size) in rev-vdW-DF2, 0.49 (43%) in r²SCAN+rVV10, 0.33 (29%) in optB88-vdW and 0.29 (25%) in RPBE. In rev-vdW-DF2, all of them were too strong. RPBE's error is mostly that of NH₃ and two alkanes, which it binds too weakly or not at all. In rev-vdW-DF2, 7 differences between them of over 0.2 eV (0.61 on average) were 25% off, and 100% had the right sign. So rev-vdW-DF2 missed our pass mark (0.2 eV and 25%, with differences under 50% off and 85% right in sign). Trends between faces are barely tested. No measured case had a halogen, a precursor or a large ligand, or was on Mo or a compound."], "this_network": {"fragments": 56, "steps": {"with a saddle": 81, "with no saddle on their lowest proposed path": 1, "with an estimated top": 3, "left out for want of a value": 1}, "layers": 13, "left_out": ["MoH2Cp2* + H* → MoHCp2* + H2*"]}, "how_steps_are_given": "Each functional's list is the reaction energy and the barrier (electronic, in eV), and log10 of the rate constant per second at 200, 300 and 400 °C. All are for the bare face, and count from reactants that lie apart, so crowding changes them. A rate is the constant times each reactant's coverage, and a landing's is for one site at its dose's pressure. The bonds and the prefactor are rev-vdW-DF2's, and the prefactor goes with the electronic barrier at 300 °C. The lists of fastest steps rank only scissions, chosen transfers and desorption, and not additions or most other reverse steps, which may be faster.", "cycle": {"simulation": "rev-vdW-DF2's at 400 °C", "outcome": "self-limited growth, with solid C favoured", "its last cycle's balance for each Mo atom, to two figures, without traces but with side reactions, which an endless supply of gas can make huge": "MoH2Cp2(g) + 16000 N2H4(g) → Mo(s) + 10 HCN(g) + 33000 H2(g) + 16000 N2(g)", "route": "One closed route along that cycle's net flows, for one unit of Mo. Others run beside it, so its net reaction needn't be the balance.", "net": {"reaction": "MoH2Cp2(g) + 5 N2H4(g) → Mo(s) + 10 HCN(g) + 11 H2(g)", "electronic energy, and free energy at 200, 300 and 400 °C with each gas at 1 bar, in eV": {"rev-vdW-DF2": [10.83, -2.22, -4.34, -6.49], "r²SCAN+rVV10": [12.44, -0.62, -2.74, -4.89], "optB88-vdW": [9.77, -3.28, -5.4, -7.55], "RPBE": [8.82, -4.23, -6.35, -8.5]}, "agreement": "The functionals agree on the sign at 300 °C, where they differ by up to 3.61 eV, or 77% of its mean size.", "by_other_methods": {"about": "Enthalpy at 298 K, partly from measurement. The gases and the solid's free atoms are in each method, in Gaussians, with rev-vdW-DF2's vibrations. The atoms condense by their elements' measured enthalpies of sublimation (CRC Handbook, 2000), and a compound forms from its elements in rev-vdW-DF2. It has no spin–orbit coupling, whose lowering of a heavy atom would put deposition further downhill. No rate or simulation uses it. Against the tabulated enthalpies of 12 reductions of gaseous halides and oxides by H₂, the mean absolute error was 0.46 eV (20% of the mean size) in ωB97M-V, 0.55 (23%) in ωB97M(2) and 0.35 (15%) in CCSD(T). So ωB97M-V missed our pass mark (0.5 eV and 15%). On the 26 reactions by which the slabs' methods were checked, the mean absolute error was 0.72 eV (21% of the mean size) in ωB97M-V, 0.85 (25%) in ωB97M(2) and 0.32 (9.4%) in CCSD(T). On the 3 that burn ligands, the mean absolute error was 1.68 eV (2.7% of the mean size) in ωB97M-V, 1.68 (2.7%) in ωB97M(2) and 0.32 (2.1%) in CCSD(T) (on the 1 that gave a value). No scored case had Rh or Ir.", "enthalpy_at_25_°C_eV": {"CCSD(T)": 5.69, "ωB97M-V": 6.97, "ωB97M(2)": 6.55}}}, "doses": [{"dose": "MoH2Cp2", "sum": "MoH2Cp2(g) → Mo(s) + 6 H2(g) + 5 C2*", "steps": [{"step": "MoH2Cp2(g) → MoH2Cp2*", "rev-vdW-DF2": [-4.55, 0.0, 3.7, 3.7, 3.7], "r²SCAN+rVV10": [-5.07, 0.0, 3.7, 3.7, 3.7], "optB88-vdW": [-4.32, 0.0, 3.7, 3.7, 3.7], "RPBE": [-2.2, 0.0, 3.7, 3.7, 3.7]}, {"step": "MoH2Cp2* → MoH2(Cp)* + (Cp)*", "rev-vdW-DF2": [-1.69, 0.01, 12.4, 12.5, 12.5], "r²SCAN+rVV10": [-1.85, 0.0, 12.5, 12.6, 12.6], "optB88-vdW": [-1.55, 0.0, 12.8, 12.8, 12.7], "RPBE": [-1.5, 0.0, 13.0, 13.0, 12.9], "bonds_at_the_saddle": "Mo–C 2.85 Å", "log10_prefactor": 12.6}, {"step": "MoH2(Cp)* → MoH(Cp)* + H*", "rev-vdW-DF2": [-0.13, 0.26, 10.7, 11.1, 11.5], "r²SCAN+rVV10": [-0.17, 0.28, 10.4, 10.9, 11.3], "optB88-vdW": [-0.17, 0.26, 10.6, 11.1, 11.4], "RPBE": [-0.21, 0.26, 10.6, 11.1, 11.4], "bonds_at_the_saddle": "Mo–H 3.14 Å", "log10_prefactor": 13.4}, {"step": "MoH(Cp)* → Mo(Cp)* + H*", "rev-vdW-DF2": [-0.07, 0.18, 12.0, 12.2, 12.4], "r²SCAN+rVV10": [-0.07, 0.18, 11.9, 12.2, 12.4], "optB88-vdW": [-0.09, 0.18, 12.0, 12.2, 12.4], "RPBE": [-0.11, 0.16, 12.2, 12.4, 12.6], "bonds_at_the_saddle": "Mo–H 2.37 Å", "log10_prefactor": 13.8}, {"step": "Mo(Cp)* → Mo(cyclo[CCHCHCHCH])* + H*", "rev-vdW-DF2": [-0.52, 0.48, 9.5, 10.2, 10.7], "r²SCAN+rVV10": [-0.58, 0.54, 8.8, 9.7, 10.2], "optB88-vdW": [-0.55, 0.51, 9.2, 9.9, 10.5], "RPBE": [-0.54, 0.54, 8.9, 9.7, 10.3], "bonds_at_the_saddle": "C–H 1.61 Å", "log10_prefactor": 14.4}, {"step": "Mo(cyclo[CCHCHCHCH])* → Mo* + cyclo[CCHCHCHCH]*", "rev-vdW-DF2": [0.09, 0.52, 6.5, 7.6, 8.4], "r²SCAN+rVV10": [0.08, 0.54, 6.3, 7.5, 8.3], "optB88-vdW": [-0.08, 0.36, 8.2, 9.0, 9.6], "RPBE": [-0.39, 0.11, 10.9, 11.3, 11.5], "bonds_at_the_saddle": "Mo–C 2.69 Å", "log10_prefactor": 12.2}, {"step": "(Cp)* → cyclo[CCHCHCHCH]* + H*", "rev-vdW-DF2": [-0.28, 0.66, 6.9, 8.0, 8.7], "r²SCAN+rVV10": [-0.35, 0.7, 6.6, 7.7, 8.4], "optB88-vdW": [-0.29, 0.69, 6.7, 7.7, 8.5], "RPBE": [-0.28, 0.68, 6.7, 7.8, 8.6], "bonds_at_the_saddle": "C–H 1.63 Å", "log10_prefactor": 13.8}, {"step": "cyclo[CCHCHCHCH]* → CHCHCHCHC*", "times": "2", "rev-vdW-DF2": [-0.5, 1.06, 3.4, 5.1, 6.3], "r²SCAN+rVV10": [-0.57, 1.11, 2.9, 4.7, 6.0], "optB88-vdW": [-0.32, 1.24, 1.4, 3.5, 4.9], "RPBE": [0.07, 1.59, -2.3, 0.4, 2.3], "bonds_at_the_saddle": "C–C 1.92 Å", "log10_prefactor": 14.4}, {"step": "CHCHCHCHC* → CHCHC* + C2H2*", "times": "2", "rev-vdW-DF2": [-0.55, 0.79, 5.2, 6.6, 7.6], "r²SCAN+rVV10": [-0.65, 0.81, 5.0, 6.4, 7.4], "optB88-vdW": [-0.61, 0.78, 5.3, 6.7, 7.6], "RPBE": [-0.88, 0.73, 5.9, 7.2, 8.1], "bonds_at_the_saddle": "C–C 1.94 Å", "log10_prefactor": 13.6}, {"step": "CHCHC* → CHC* + CH*", "times": "2", "rev-vdW-DF2": [-0.34, 0.89, 4.5, 6.1, 7.2], "r²SCAN+rVV10": [-0.42, 0.95, 3.9, 5.5, 6.7], "optB88-vdW": [-0.24, 1.05, 2.9, 4.7, 6.0], "RPBE": [-0.14, 1.14, 2.0, 3.9, 5.4], "bonds_at_the_saddle": "C–C 1.87 Å", "log10_prefactor": 13.9}, {"step": "C2H2* → CHC* + H*", "times": "2", "rev-vdW-DF2": [-0.31, 0.71, 7.3, 8.4, 9.2], "r²SCAN+rVV10": [-0.37, 0.75, 6.9, 8.1, 8.9], "optB88-vdW": [-0.28, 0.79, 6.4, 7.7, 8.6], "RPBE": [-0.19, 0.89, 5.4, 6.8, 7.9], "bonds_at_the_saddle": "C–H 1.55 Å", "log10_prefactor": 14.6}, {"step": "CHC* → C2* + H*", "times": "4", "rev-vdW-DF2": [-0.21, 0.73, 6.6, 7.7, 8.6], "r²SCAN+rVV10": [-0.31, 0.73, 6.5, 7.7, 8.5], "optB88-vdW": [-0.24, 0.76, 6.2, 7.4, 8.3], "RPBE": [-0.24, 0.77, 6.1, 7.3, 8.2], "bonds_at_the_saddle": "C–H 1.43 Å", "log10_prefactor": 14.1}, {"step": "CH* → C* + H*", "times": "2", "rev-vdW-DF2": [-0.18, 0.76, 6.0, 7.2, 8.1], "r²SCAN+rVV10": [-0.26, 0.78, 5.8, 7.1, 8.0], "optB88-vdW": [-0.19, 0.8, 5.6, 6.9, 7.9], "RPBE": [-0.2, 0.76, 6.0, 7.2, 8.1], "bonds_at_the_saddle": "C–H 1.55 Å", "log10_prefactor": 13.9}, {"step": "2 C* → C2*", "rev-vdW-DF2": [-0.3, 1.32, -0.6, 1.9, 3.6], "r²SCAN+rVV10": [-0.34, 1.4, -1.5, 1.1, 3.0], "optB88-vdW": [-0.32, 1.34, -0.8, 1.7, 3.5], "RPBE": [-0.36, 1.28, -0.1, 2.2, 3.9], "bonds_at_the_saddle": "C–C 1.97 Å", "log10_prefactor": 13.5}, {"step": "2 H* → H2*", "times": "6", "rev-vdW-DF2": [1.09, 1.13, 1.6, 3.8, 5.3], "r²SCAN+rVV10": [1.22, 1.23, 0.1, 2.6, 4.3], "optB88-vdW": [1.1, 1.15, 1.4, 3.6, 5.1], "RPBE": [1.1, 1.13, 1.5, 3.7, 5.2], "bonds_at_the_saddle": "H–H 1.11 Å", "log10_prefactor": 13.7}, {"step": "H2* → H2(g)", "times": "6", "rev-vdW-DF2": [0.44, 0.44, 10.3, 11.0, 11.5], "r²SCAN+rVV10": [0.57, 0.57, 8.9, 9.9, 10.5], "optB88-vdW": [0.41, 0.41, 10.6, 11.3, 11.8], "RPBE": [0.27, 0.27, 12.1, 12.5, 12.8], "log10_prefactor": 14.9}, {"step": "Mo* → Mo(s)", "reaction_energy_eV": {"rev-vdW-DF2": -0.52, "r²SCAN+rVV10": -0.58, "optB88-vdW": -0.5, "RPBE": -0.5}}]}, {"dose": "N2H4", "sum": "5 N2H4(g) + 5 C2* → 10 HCN(g) + 5 H2(g)", "steps": [{"step": "N2H4(g) → N2H4*", "times": "5", "rev-vdW-DF2": [-1.87, 0.0, 5.2, 5.1, 5.1], "r²SCAN+rVV10": [-2.05, 0.0, 5.2, 5.1, 5.1], "optB88-vdW": [-1.85, 0.0, 5.2, 5.1, 5.1], "RPBE": [-1.14, 0.0, 5.2, 5.1, 5.1]}, {"step": "N2H4* → NH2NH* + H*", "times": "5", "rev-vdW-DF2": [-1.14, 0.6, 8.3, 9.1, 9.7], "r²SCAN+rVV10": [-1.24, 0.65, 7.8, 8.7, 9.3], "optB88-vdW": [-1.15, 0.66, 7.7, 8.6, 9.2], "RPBE": [-1.03, 0.81, 6.0, 7.2, 8.1], "bonds_at_the_saddle": "N–H 1.36 Å", "log10_prefactor": 14.3}, {"step": "NH2NH* → NHNH* + H*", "times": "5", "rev-vdW-DF2": [-0.76, 0.8, 6.8, 8.0, 8.8], "r²SCAN+rVV10": [-0.84, 0.83, 6.5, 7.7, 8.6], "optB88-vdW": [-0.76, 0.88, 5.9, 7.2, 8.2], "RPBE": [-0.65, 0.94, 5.3, 6.7, 7.7], "bonds_at_the_saddle": "N–H 1.35 Å", "log10_prefactor": 15.0}, {"step": "NHNH* → 2 NH*", "times": "5", "rev-vdW-DF2": [-2.38, 0.18, 11.8, 12.1, 12.2], "r²SCAN+rVV10": [-2.6, 0.2, 11.5, 11.8, 12.1], "optB88-vdW": [-2.38, 0.16, 12.0, 12.2, 12.4], "RPBE": [-2.37, 0.19, 11.7, 11.9, 12.2], "bonds_at_the_saddle": "N–N 1.77 Å", "log10_prefactor": 13.6}, {"step": "C2* → 2 C*", "times": "5", "rev-vdW-DF2": [0.3, 1.63, -3.6, -0.7, 1.4], "r²SCAN+rVV10": [0.34, 1.74, -4.8, -1.6, 0.6], "optB88-vdW": [0.32, 1.66, -3.9, -0.9, 1.2], "RPBE": [0.36, 1.64, -3.7, -0.7, 1.4], "bonds_at_the_saddle": "C–C 1.97 Å", "log10_prefactor": 13.6}, {"step": "NH* → H* + N*", "times": "10", "rev-vdW-DF2": [-0.26, 0.97, 4.3, 5.8, 6.9], "r²SCAN+rVV10": [-0.31, 1.05, 3.4, 5.1, 6.3], "optB88-vdW": [-0.27, 1.03, 3.6, 5.3, 6.5], "RPBE": [-0.29, 1.04, 3.6, 5.2, 6.4], "bonds_at_the_saddle": "N–H 1.43 Å", "log10_prefactor": 14.4}, {"step": "C* + N* → CN*", "times": "10", "rev-vdW-DF2": [0.22, 1.32, -1.1, 1.4, 3.1], "r²SCAN+rVV10": [0.23, 1.45, -2.4, 0.3, 2.2], "optB88-vdW": [0.23, 1.33, -1.1, 1.4, 3.1], "RPBE": [0.24, 1.38, -1.7, 0.9, 2.7], "bonds_at_the_saddle": "C–N 2.05 Å", "log10_prefactor": 13.0}, {"step": "CN* + H* → HCN*", "times": "10", "rev-vdW-DF2": [0.42, 0.97, 2.9, 4.7, 5.9], "r²SCAN+rVV10": [0.51, 1.06, 1.9, 3.9, 5.2], "optB88-vdW": [0.43, 1.03, 2.2, 4.1, 5.4], "RPBE": [0.35, 1.03, 2.2, 4.1, 5.4], "bonds_at_the_saddle": "C–H 1.46 Å", "log10_prefactor": 13.2}, {"step": "HCN* → HCN(g)", "times": "10", "rev-vdW-DF2": [3.2, 3.2, -16.6, -10.7, -6.6], "r²SCAN+rVV10": [3.5, 3.5, -19.8, -13.4, -8.9], "optB88-vdW": [3.05, 3.05, -15.0, -9.4, -5.5], "RPBE": [2.45, 2.45, -8.6, -4.1, -1.0], "log10_prefactor": 17.4}, {"step": "2 H* → H2*", "times": "5", "values": "as above"}, {"step": "H2* → H2(g)", "times": "5", "values": "as above"}]}]}, "competing_reactions": {"fastest_steps_of_each_reactant_and_ligand": {"MoH2Cp2*": [{"step": "MoH2Cp2* → MoHCp2* + H*", "rev-vdW-DF2": [-1.11, 0.08, 12.9, 12.9, 12.9], "r²SCAN+rVV10": [-1.23, 0.06, 13.0, 13.0, 13.0], "optB88-vdW": [-1.01, 0.16, 11.9, 12.1, 12.2], "RPBE": [-0.83, 0.1, 12.6, 12.6, 12.7], "bonds_at_the_saddle": "Mo–H 2.17 Å", "log10_prefactor": 13.5}, {"step": "MoH2Cp2* → MoH2(Cp)* + (Cp)*", "values": "as above"}, {"step": "MoH2Cp2* → MoH2(cyclo[CCHCHCHCH])(Cp)* + H*", "rev-vdW-DF2": [-1.48, 0.39, 9.5, 9.9, 10.2], "r²SCAN+rVV10": [-1.65, 0.44, 9.0, 9.5, 9.8], "optB88-vdW": [-1.28, 0.57, 7.5, 8.3, 8.8], "RPBE": [-0.88, 0.81, 5.0, 6.2, 7.0], "bonds_at_the_saddle": "C–H 1.58 Å", "log10_prefactor": 13.3}, {"step": "MoH2Cp2* → MoH2Cp2(g)", "rev-vdW-DF2": [4.55, 4.55, -32.3, -23.6, -17.6], "r²SCAN+rVV10": [5.07, 5.07, -37.7, -28.1, -21.4], "optB88-vdW": [4.32, 4.32, -29.7, -21.5, -15.8], "RPBE": [2.2, 2.2, -7.2, -2.9, 0.0], "log10_prefactor": 16.4}], "N2H4*": [{"step": "N2H4* → 2 NH2*", "rev-vdW-DF2": [-3.47, 0.15, 12.5, 12.8, 12.9], "r²SCAN+rVV10": [-3.73, 0.21, 12.0, 12.3, 12.5], "optB88-vdW": [-3.52, 0.12, 12.9, 13.0, 13.1], "RPBE": [-3.5, 0.12, 12.9, 13.1, 13.1], "bonds_at_the_saddle": "N–N 1.69 Å", "log10_prefactor": 14.1}, {"step": "N2H4* → NH2NH* + H*", "values": "as above"}, {"step": "N2H4* → N2H4(g)", "rev-vdW-DF2": [1.87, 1.87, -2.3, 1.0, 3.3], "r²SCAN+rVV10": [2.05, 2.05, -4.2, -0.6, 1.9], "optB88-vdW": [1.85, 1.85, -2.1, 1.1, 3.4], "RPBE": [1.14, 1.14, 5.5, 7.5, 8.8], "log10_prefactor": 17.4}], "(Cp)*": [{"step": "(Cp)* → cyclo[CCHCHCHCH]* + H*", "values": "as above"}]}, "the_precursor_alone": {"about": "One dose and purge of the precursor on the clean face at 400 °C, in rev-vdW-DF2's simulation.", "gases_given_off_less_taken_up_per_nm2": {"H2(g)": 7.7, "MoH2Cp2(g)": -1.3}, "left_on_each_nm2": {"C2*": 5.4, "C*": 2.0}, "one_of_its_routes": "MoH2Cp2(g) → Mo(s) + 6 H2(g) + 4 C2* + 2 C*", "steps": [{"step": "MoH2Cp2(g) → MoH2Cp2*", "values": "as above"}, {"step": "MoH2Cp2* → MoHCp2* + H*", "values": "as above"}, {"step": "MoHCp2* → MoCp2* + H*", "rev-vdW-DF2": [-0.3, 0.05, 12.5, 12.5, 12.6], "r²SCAN+rVV10": [-0.4, 0.05, 12.5, 12.5, 12.6], "optB88-vdW": [-0.3, 0.04, 12.6, 12.6, 12.6], "RPBE": [-0.33, 0.03, 12.6, 12.6, 12.7], "bonds_at_the_saddle": "Mo–H 2.43 Å", "log10_prefactor": 12.9}, {"step": "MoCp2* → Mo(Cp)* + (Cp)*", "rev-vdW-DF2": [-0.48, 0.27, 10.6, 11.0, 11.3], "r²SCAN+rVV10": [-0.46, 0.29, 10.4, 10.8, 11.2], "optB88-vdW": [-0.51, 0.29, 10.3, 10.8, 11.1], "RPBE": [-0.66, 0.31, 10.2, 10.7, 11.0], "bonds_at_the_saddle": "Mo–C 3.16 Å", "log10_prefactor": 13.4}, {"step": "Mo(Cp)* → Mo(cyclo[CCHCHCHCH])* + H*", "values": "as above"}, {"step": "Mo(cyclo[CCHCHCHCH])* → Mo* + cyclo[CCHCHCHCH]*", "values": "as above"}, {"step": "(Cp)* → cyclo[CCHCHCHCH]* + H*", "values": "as above"}, {"step": "cyclo[CCHCHCHCH]* → CHCHCHCHC*", "times": "2", "values": "as above"}, {"step": "CHCHCHCHC* → CHCHC* + C2H2*", "times": "2", "values": "as above"}, {"step": "CHCHC* → CHC* + CH*", "times": "2", "values": "as above"}, {"step": "C2H2* → CHC* + H*", "times": "2", "values": "as above"}, {"step": "CHC* → C2* + H*", "times": "4", "values": "as above"}, {"step": "CH* → C* + H*", "times": "2", "values": "as above"}, {"step": "2 H* → H2*", "times": "6", "values": "as above"}, {"step": "H2* → H2(g)", "times": "6", "values": "as above"}, {"step": "Mo* → Mo(s)", "values": "as above"}]}, "by_thermodynamics": {"about": "Each reactant's most favourable overall reaction by itself or with the film, whatever its rate, among the calculated solids and this network's gases, by rev-vdW-DF2's free energy at 300 °C.", "MoH2Cp2": {"reaction": "19 Mo(s) + MoH2Cp2(g) → 10 Mo2C(s) + 6 H2(g)", "electronic energy, and free energy at 200, 300 and 400 °C with each gas at 1 bar, in eV": {"rev-vdW-DF2": [-7.08, -11.15, -11.71, -12.3], "r²SCAN+rVV10": [-6.01, -10.07, -10.64, -11.23], "optB88-vdW": [-6.64, -10.7, -11.27, -11.86], "RPBE": [-4.25, -8.32, -8.88, -9.47]}, "agreement": "The functionals agree on the sign at 300 °C, where they differ by up to 2.83 eV, or 27% of its mean size."}, "N2H4": {"reaction": "4 Mo(s) + N2H4(g) → 2 Mo2N(s) + 2 H2(g)", "electronic energy, and free energy at 200, 300 and 400 °C with each gas at 1 bar, in eV": {"rev-vdW-DF2": [-2.49, -3.43, -3.52, -3.62], "r²SCAN+rVV10": [-2.29, -3.23, -3.32, -3.42], "optB88-vdW": [-2.59, -3.53, -3.63, -3.73], "RPBE": [-1.28, -2.22, -2.32, -2.42]}, "agreement": "The functionals agree on the sign at 300 °C, where they differ by up to 1.31 eV, or 41% of its mean size."}}, "decomposition_in_the_gas": {"method": "Single points in Gaussian bases in our DFT code, on PBE0-D3(BJ) structures, for the single steps that a search with the learned potential OrbMol-v2 found likeliest. Saddles have transition-state theory's rates, and bonds that break without one a ceiling, from rejoining at every collision. The rates are for 10 Pa of the vapour in 100 Pa of N2, and are forward ones alone, so less is lost where the products rejoin. Surfaces, chains and routes of several steps aren't counted, and can be far faster. Against 5 measured rates of silanes' and aluminium alkyls' eliminations at high pressure, the rates were off by a mean factor of 18.1 in ωB97M-V, 19.8 in PBE0-D3(BJ) and 86.0 in r²SCAN-D4. As free-energy barriers, in ωB97M-V, 8 differences between them of over 0.2 eV (0.68 on average) were 29% off, and 100% had the right sign. So ωB97M-V missed our pass mark (tenfold, with differences under 50% off and 85% right in sign). No transition metal's rate was checked, nor the slowing at low pressure. These rates aren't in the simulation.", "MoH2Cp2": {"fastest_at_400_°C": "MoH2Cp2 → MoCp2 + H2", "doubts": ["Some of these results are doubtful; see the notes after them."], "log10 of a ceiling on the calculated channels' forward rate per second at 200, 300 and 400 °C": {"ωB97M-V": [-1.3, 1.6, 3.7], "PBE0-D3(BJ)": [-1.9, 1.2, 3.3], "r²SCAN-D4": [-2.4, 0.8, 3.0], "ωB97M(2)": [-4.0, -0.6, 1.8]}, "notes_on_the_results": {"doubts": ["The fastest channel, MoH2Cp2 → MoCp2 + H2, needs a change of spin, so its real rate may be lower by many powers of ten.", "CCSD(T)'s barrier of MoH2Cp2 → MoCp2 + H2 isn't given, as its restricted orbitals can't hold opposed spins."]}}, "N2H4": {"fastest_at_400_°C": "N2H4 → 2 NH2", "doubts": ["The total lacks N2H4 → NHNH + H2, which has no rate but may be faster."], "log10 of a ceiling on the calculated channels' forward rate per second at 200, 300 and 400 °C": {"ωB97M-V": [-16.7, -11.6, -8.0], "PBE0-D3(BJ)": [-16.1, -11.1, -7.6], "r²SCAN-D4": [-13.5, -9.0, -5.9], "ωB97M(2)": [-16.8, -11.7, -8.1], "CCSD(T)": [-15.6, -10.7, -7.3]}}}}, "simulated_growth": {"about": "Simulated every 25 °C. Growth is the metal's atoms a nm² in the last cycle, and counts from 0.15. It's unlimited, as in chemical vapour deposition, if it's over 30 or if a dose of the precursor by itself still deposits over a quarter as much after 200 to 1,900 s of it, on the shared steps, which lack any traps or routes that this cycle's add. That deposit may then still be changing, by tenfold or more. What one reactant deposits otherwise is named at about that share, and etching is a net loss of the metal. Such rates assume an endless supply of gas. Self-limited growth needn't be saturated, since the cycle may clear the residues that stop a reactant by itself. A window is where growth is self-limited, the metal's share of the deposit is within 9 at.% of the film's, the precursor doesn't go on depositing with its residues, and no foreign solid is named. One is named only if it's favoured at the end of every dose (in unlimited growth, of the precursor's), among the elements and the incomplete set of compounds, nearly all binary, that were calculated. The face also has to hold over one atom a nm² of each of its foreign elements, even if only in whole ligands, so a solid may be favoured within a window too. Of several, the one that gains most for each of its atoms is named, though another may be more stable. All four functionals put every checked deposition from a halide, a carbonyl or RuO4 too far uphill, by about half of its enthalpy's mean size, so a lack of growth, or etching, may be false even where they agree.", "doubt": "In the model all sites are alike, and each fragment and top has the best place that was found, so on this face every site can act as the step's edge, and the terraces have no paths of their own. As the precursor lands, a ligand already lets go of much of its hold on the metal, so its binding includes that, and its first barriers aren't those of the whole molecule. Whether a search finds such a form is partly chance, and can make similar precursors' binding differ by over 2 eV. The precursor's carbon has no sink in the model's main runs, so any that stays shuts the face, and limits the growth by assumption. A lack of deposition by the precursor alone, or a window's upper end, is therefore no sign that it's stable. In the other limit, if its carbon can also become graphite with no barrier, which may be too easy, the precursor alone first goes on depositing at 150 °C in rev-vdW-DF2. Only bare C atoms and chains become graphite, so any other fragments can jam the face, and delay that by over 100 K. Near or below the simulated amounts of C* and N*, DFT's layers rebuild the face or react, so their saturation is unsure, and a real face may go on reacting.", "rev-vdW-DF2": {"outcomes": {"50 °C": "no growth of Mo, with solid MoN favoured", "75 to 350 °C": "no growth of Mo, with solid C favoured", "375 to 425 °C": "self-limited growth, with solid C favoured", "450 to 575 °C": "self-limited growth, with solid MoC favoured", "600 to 650 °C": "self-limited growth, with solid Mo2C favoured"}, "°C": [100, 150, 200, 250, 300, 350, 400], "Mo in a cycle": [0, 0, 0, 0, 0.028, 0.11, 0.25], "Mo from the precursor alone, with no sink for its carbon": [0, 0, 0, 0, 0, 0, 0], "Mo from the precursor alone, if its residues can form solids, and its carbon graphite, with no barrier": [0, 3.0, 3.3, 12, 180, 140000, 130000], "C left in broken ligands by its first dose": [15, 16, 16, 16, 15, 13, 13], "at_350_°C_where_the_cycles_give_no_growth": {"left_on_each_nm2": {"N*": 8.2, "C2*": 4.2, "C*": 3.2}, "most_limiting_step": "HCN* → HCN(g), in the dose and purge of N2H4. Its barrier on the bare face is 3.20 eV. Made ten times faster both ways, it raises the growth a few cycles later from 0.11 to 0.22, the most of 30 tried that pile up no residue. Over the last 20 of 200 more cycles the mean growth is 0.22 with that haste, and 0.11 without."}}, "r²SCAN+rVV10": {"outcomes": {"50 to 75 °C": "no growth of Mo, with solid MoN favoured", "100 to 375 °C": "no growth of Mo, with solid C favoured", "400 to 450 °C": "self-limited growth, with solid C favoured", "475 to 650 °C": "self-limited growth, with solid MoC favoured"}, "°C": [100, 150, 200, 250, 300, 350, 400], "Mo in a cycle": [0, 0, 0, 0, 0, 0.031, 0.16], "Mo from the precursor alone, with no sink for its carbon": [0, 0, 0, 0, 0, 0, 0], "Mo from the precursor alone, if its residues can form solids, and its carbon graphite, with no barrier": [0, 0, 3.0, 3.3, 10, 110, 1100], "C left in broken ligands by its first dose": [15, 16, 16, 16, 15, 14, 13], "at_375_°C_where_the_cycles_give_no_growth": {"left_on_each_nm2": {"N*": 8.1, "C2*": 5.8, "C*": 1.0, "H*": 0.097}, "most_limiting_step": "C2* → 2 C*, in the dose and purge of N2H4. Its barrier on the bare face is 1.74 eV. Made ten times faster both ways, it raises the growth a few cycles later from 0.073 to 0.14, the most of 30 tried that pile up no residue. Over the last 20 of 200 more cycles the mean growth is 0.14 with that haste, and 0.073 without."}}, "optB88-vdW": {"outcomes": {"50 to 75 °C": "no growth of Mo, with solid MoN favoured", "100 to 350 °C": "no growth of Mo, with solid C favoured", "375 to 425 °C": "self-limited growth, with solid C favoured", "450 to 550 °C": "self-limited growth, with solid MoC favoured", "575 to 650 °C": "self-limited growth, with solid Mo2C favoured"}, "°C": [100, 150, 200, 250, 300, 350, 400], "Mo in a cycle": [0, 0, 0, 0, 0.022, 0.097, 0.25], "Mo from the precursor alone, with no sink for its carbon": [0.021, 0, 0, 0, 0, 0, 0], "Mo from the precursor alone, if its residues can form solids, and its carbon graphite, with no barrier": [0.0068, 0, 3.0, 3.6, 17, 210, 2000], "still_changing_in_the_last_cycle": "100 °C", "C left in broken ligands by its first dose": [10, 16, 16, 16, 16, 16, 15], "at_350_°C_where_the_cycles_give_no_growth": {"left_on_each_nm2": {"N*": 8.3, "C2*": 4.2, "C*": 3.0}, "most_limiting_step": "HCN* → HCN(g), in the dose and purge of N2H4. Its barrier on the bare face is 3.05 eV. Made ten times faster both ways, it raises the growth a few cycles later from 0.097 to 0.2, the most of 30 tried that pile up no residue. Over the last 20 of 200 more cycles the mean growth is 0.2 with that haste, and 0.097 without."}}, "RPBE": {"outcomes": {"50 °C": "no growth of Mo", "75 to 150 °C": "no growth of Mo, with solid Mo2C favoured", "175 to 350 °C": "no growth of Mo, with solid C favoured", "375 to 650 °C": "no growth of Mo, with solid Mo2C favoured"}, "°C": [100, 150, 200, 250, 300, 350, 400], "Mo in a cycle": [0, 0, 0, 0, 0, 0, 0.014], "Mo from the precursor alone, with no sink for its carbon": [0, 0, 0, 0, 0, 0, 0], "Mo from the precursor alone, if its residues can form solids, and its carbon graphite, with no barrier": [0, 0, 0.043, 1.0, 6.6, 67, 500], "C left in broken ligands by its first dose": [12, 12, 13, 12, 12, 12, 12], "at_400_°C_where_the_cycles_give_no_growth": {"left_on_each_nm2": {"N*": 5.4, "C*": 4.6, "C2*": 2.7}, "most_limiting_step": "HCN* → HCN(g), in the dose and purge of N2H4. Its barrier on the bare face is 2.45 eV. Made ten times faster both ways, it raises the growth a few cycles later from 0.014 to 0.039, the most of 32 tried that pile up no residue. Over the last 20 of 200 more cycles the mean growth is 0.039 with that haste, and 0.014 without."}}, "rev-vdW-DF2, if every adsorbate crowds every other": {"50 °C": "no growth of Mo", "75 to 100 °C": "no growth of Mo, with solid MoN favoured", "125 to 375 °C": "no growth of Mo, with solid C favoured", "400 to 425 °C": "self-limited growth, with solid C favoured", "450 to 525 °C": "self-limited growth, with solid MoC favoured", "550 to 650 °C": "self-limited growth"}}, "one_simulated_cycle": {"about": "Cycle 4 of rev-vdW-DF2's simulation at 400 °C, on each nm². Only the largest amounts are given.", "doses": [{"dose": "MoH2Cp2", "gases_given_off_less_taken_up": {"H2(g)": 1.5, "MoH2Cp2(g)": -0.25, "N2(g)": 0.093}, "left_after_its_purge": {"N*": 7.3, "C2*": 5.4, "C*": 2.0}}, {"dose": "N2H4", "gases_given_off_less_taken_up": {"H2(g)": 8000, "N2H4(g)": -4000, "N2(g)": 4000, "HCN(g)": 2.5}, "left_after_its_purge": {"N*": 7.5, "C*": 4.7, "C2*": 2.9}}]}, "simulated_window_up_to_400_°C": {"rev-vdW-DF2": "none", "r²SCAN+rVV10": "none", "optB88-vdW": "none", "RPBE": "none", "agreement": "No functional has one.", "rev-vdW-DF2, if every adsorbate crowds every other": "none", "rev-vdW-DF2, if the steps whose tops weren't found have no barrier": "none", "self-limited growth, without the window's other conditions": {"rev-vdW-DF2": "375 to 400 °C", "r²SCAN+rVV10": "400 °C", "optB88-vdW": "375 to 400 °C", "RPBE": "none"}}}